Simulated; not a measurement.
{"formula": "Y5Sb4S", "space_group": "Immm", "property": "relaxed structure and formation energy", "method": {"name": "r²SCAN+rVV10", "program": "dft"}, "notes": ["A learned potential took the relaxation's first steps, and DFT finished it. No distortion of lower symmetry was looked for, except any that an order of spins or orbitals brings, so the crystal may be unstable against one.", "The values with spin–orbit coupling rest on a further run, with no atom moved. All the others leave it out.", "The hull is built from a list of measured and predicted phases of these elements, in the same method. Most of those were relaxed by a learned potential and then loosely by DFT, which in a few left the potential's cell as it was.", "In our tests the cohesive energies of 22 transition metals missed by 0.4 eV per atom on average, and a compound carries its elements' errors in proportion.", "The states at the Fermi level are averaged over about 0.1 eV.", "A label such as Y1 counts that element's sites, in the structure's order.", "The formation energy is relative to hcp Y (ferromagnetic in r²SCAN+rVV10, unlike the real metal; the moments lower that metal by about 40 meV per Y atom), rhombohedral Sb and orthorhombic S₈."], "structure": {"cell": {"a": 4.275, "b": 6.085, "c": 21.424}, "sites": [["Y", "2a", 0, 0, 0], ["Y", "4i", 0, 0, 0.2018], ["Y", "4i", 0, 0, 0.4072], ["Sb", "4j", 0.5, 0, 0.0993], ["Sb", "4j", 0.5, 0, 0.3047], ["S", "2d", 0.5, 0, 0.5]], "relaxed_in": "r²SCAN+rVV10", "before_relaxation": {"source": "a calculated one from the Alexandria database", "space_group": "Immm", "cell": {"a": 4.285, "b": 6.121, "c": 21.573}, "sites": [["Y", "2a", 0, 0, 0], ["Y", "4i", 0, 0, 0.2021], ["Y", "4i", 0, 0, 0.4084], ["Sb", "4j", 0.5, 0, 0.0996], ["Sb", "4j", 0.5, 0, 0.3051], ["S", "2d", 0.5, 0, 0.5]]}}, "values": {"formation_energy_eV_per_atom": -1.558, "energy_above_hull_meV_per_atom": 27, "cohesive_energy_eV_per_atom": 5.16, "band_gap_eV": 0.0, "states_at_fermi_level_per_eV_per_atom": 0.23, "unenhanced_sommerfeld_coefficient_mJ_per_K2_per_mol_of_atoms": 0.53, "density_g_per_cm3": 5.74, "volume_Å3_per_atom": 27.86, "magnetic_order": "none", "formation_energy_with_spin_orbit_eV_per_atom": -1.559, "band_gap_with_spin_orbit_eV": 0.0, "states_at_fermi_level_with_spin_orbit_per_eV_per_atom": 0.23, "dimensions_of_bonding": 3, "is_polar": false, "nearest_neighbours_Å": {"Y–S": 2.92, "Y–Sb": 3.02}, "neighbours": {"Y1": "4 Sb at 3.02 Å and 2 S at 3.04 Å", "Y2": "6 Sb (2 at 3.05, 2 at 3.06 and 2 at 3.07 Å) [octahedron]", "Y3": "2 S at 2.92 Å and 4 Sb (2 at 3.05 and 2 at 3.06 Å)", "Sb1": "6 Y (2 at 3.02, 2 at 3.05 and 2 at 3.06 Å) [octahedron]", "Sb2": "6 Y (2 at 3.05, 2 at 3.06 and 2 at 3.07 Å) [octahedron]", "S": "6 Y (4 at 2.92 and 2 at 3.04 Å) [SY₆ octahedron, angles 86 to 94°]"}, "shortest_distances_of_other_pairs_Å": {"Y–Y": 3.98}, "lowest_mixture_of_other_formulas": [{"formula": "YSb", "space_group": "Fm-3m", "share_of_atoms": 0.8, "formation_energy_eV_per_atom": -1.405, "structure_is_from": "the Materials Project"}, {"formula": "YS", "space_group": "Fm-3m", "share_of_atoms": 0.2, "formation_energy_eV_per_atom": -2.308, "structure_is_from": "the Materials Project"}], "energy_above_that_mixture_meV_per_atom": 27}, "notes_on_the_results": {"notes": ["Another structure of this formula, one from Alexandria in space group I4/m, lies 5 meV per atom below the crystal, which counts as a tie, and has nearly the same volume.", "No lower state came from starting with parallel spins."], "on_the_method": {"known_error": "On compounds with a large volume per atom in our tests, it missed measured formation enthalpies by 0.06 eV per atom and volumes by 1.7% on average. Its competing phases and elements may have used any of our builds. Put on one zero, their energies agreed within 0.13 meV per atom in nine of ten, but about one magnetic run in fifty ended in another state."}}, "run_times": {"relaxation_and_ground_state": ["The learned potential PET-MAD, first guess at the structure, which DFT may not use (10 atoms): 12 s on 4 vCPUs (Intel Xeon).", "r²SCAN+rVV10 single point, 2 runs (10 atoms): 9 s (120 k-points, light settings) and 11 s (36 k-points, spin-polarised) on 4 vCPUs.", "r²SCAN+rVV10 single point, 3 runs (10 atoms): from 6 s (120 k-points, spin-polarised, light settings) to 8 s (336 k-points) on 16 vCPUs (AMD EPYC), summing to 21 s.", "r²SCAN+rVV10 relaxation (10 atoms, 200 k-points, 5 steps): 9 s on 16 vCPUs (AMD EPYC).", "r²SCAN+rVV10 single point with band energies (10 atoms, 160 k-points, bands at 156 k-points): 12 s on 16 vCPUs (AMD EPYC).", "r²SCAN+rVV10 single point with density of states (10 atoms, 100 k-points, 800-point k-mesh for the density of states): 7 s on 16 vCPUs (AMD EPYC).", "r²SCAN+rVV10+SOC single point with density of states (10 atoms, 100 k-points, 800-point k-mesh for the density of states): 58 s on 16 vCPUs (Intel Xeon).", "Together these used 31 vCPU-minutes."]}}